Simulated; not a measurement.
{"step": "Ir(EtCp)(cod)* + O* → Ir(cyclo[CCH2CH2CHCHCH2CH2CH])(EtCp)* + OH*", "covered_by": "O*, 8 in the cell, or 5.0 a nm²", "abbreviations": {"EtCp": "ethylcyclopentadienyl, C7H9", "cod": "1,5-cyclooctadiene, C8H12"}, "face": "Ir(111)", "about": "Part of a network of reactions for the thermal atomic layer deposition of Ir on itself. The slab was cut from the crystal at rev-vdW-DF2's lattice (a = 3.859 Å), and is 11.1 Å thick, with its lowest 67% of atoms held. In rev-vdW-DF2's tests of this slab with Cl, CO and an adatom, a finer k-mesh than the energies' moved an energy of adsorption by up to 0.02 eV (1.0%), a wider cell (where the site was the same) by 0.05 eV (2.3%), and more held layers by 0.06 eV (2.9%), where the percentages are of those energies' mean size.", "method": "Plane-wave PAW DFT in our DFT code. rev-vdW-DF2 made the structures and vibrations, from starts that learned potentials proposed, and r²SCAN+rVV10, optB88-vdW and RPBE are single points on those structures. optB88-vdW is close kin to rev-vdW-DF2, so their agreement shows little. RPBE has no dispersion, so it binds large fragments too weakly, to the slab and to each other. A star marks what is adsorbed. Energies are electronic, with no zero-point energy unless they say so. PET-MAD ran with D3 dispersion. The slab is Ir150, with its lowest 100 atoms held, in a cell of 1.61 nm² by 32.5 Å, with a dipole correction. Its k-mesh is 2×2 shifted for structures and 3×3 shifted for energies, which are extrapolated from a Gaussian smearing of 0.2 eV. Each energy had a search for lower electronic states. rev-vdW-DF2's also tested for a magnet, and the other methods have spin only where it found one. In a bond or a structure the slab's atoms are marked (s) and the layer's (l), and z is from the slab's highest atom under the layer alone. Atoms count as bonded within 1.22 times the sum of their covalent radii plus 0.1 Å, and hollows of different stacking aren't told apart. Wavenumbers are with the slab held still, so by the reduced mass the stretch of a bond to one of its atoms is too low, by up to about half where that atom is much the lighter. The layer is held still too, so the stretch of a heavy atom's bond to one of its light atoms can be several times too low. The layer's copies are spectators, and whatever the equation names is added to them. Every structure has that same count, which stay whole on the slab but are arranged anew, and its energy is taken against the layer alone, as its own search arranged it, which needn't be the lowest way. What is added can squeeze the spectators into the rest of a small cell, which can cost more than on a wide face at this coverage. Only a metal atom that is added, bare or in a complex, may bond to spectators, and not if one of its ligands is their like. Any other bond to one counts as another species, and so as another step. Whether such a layer would form, or last at a process's temperature, isn't tested here. Each reactant and product is at its lowest found, in a cell of its own with the whole layer. But Ir(EtCp)(cod)* was sought by landing the free molecule, so a lower form may lie behind a barrier. A path may pass through such a form, and the values still count from the given one.", "the_layer_alone_in_rev-vdW-DF2": {"copies_by_their_bonds": {"O to 3 Ir": 8}}, "search": "The learned potential PET-MAD began 18 scans and 40 guesses with the bonds half made, tried tops in 64 further arrangements of the spectators, and refined the lowest. DFT tried 3 of its lowest paths, and a lower one may exist. Moves between sites, of the spectators too, are taken to be faster than the step.", "known_errors": ["Against 15 barriers of small molecules on Ru, Rh, Ir and NiAl, derived from measurements (three are those of functionals that match molecular beams, one of them RPBE), the mean absolute error was 0.41 eV (46% of the mean size) in rev-vdW-DF2, 0.50 (55%) in r²SCAN+rVV10, 0.35 (39%) in optB88-vdW and 0.16 (18%) in RPBE. On average rev-vdW-DF2 put the 7 from the gas 0.56 eV (77%) too low, the 5 splittings on the surface 0.29 eV (31%) too low and the 3 recombinations 0.28 eV (22%) too high. In rev-vdW-DF2, 29 differences between them of over 0.2 eV (0.87 on average) were 58% off, and 86% had the right sign. So rev-vdW-DF2 missed our pass mark (0.2 eV and 25%, with differences under 50% off and 85% right in sign). RPBE met it. Trends between faces are barely tested. No measured case had a halogen, a precursor or a large ligand, or was on Mo or a silicide.", "In all 26 whole reactions that were checked against tabulated enthalpies (of metal halides, carbonyls and RuO₄), all four methods put the way from the gaseous precursor to the film too far uphill, by a mean 1.6 to 1.9 eV a molecule (47% to 57% of the mean size). Their spread doesn't show this error, and how it's shared among the steps is unknown.", "That check is of clean faces. Among spectators only two values were checked, water's binding among O on Ru and CO's barrier to burning among O on Rh (with 0.44 of a layer, against the measured 0.5), and the mean absolute error was 0.18 eV (20% of the mean size) in rev-vdW-DF2, 0.33 (37%) in r²SCAN+rVV10, 0.18 (21%) in optB88-vdW and 0.27 (30%) in RPBE. These are too few for a pass.", "A lower arrangement may exist. A fragment that is no step's reactant has seldom had such a start.", "Of 161 random states and tops on covered faces, a search twice as long from another seed found one lower by over 0.1 eV for 29 (18%), by 1.12 eV at most, and only a higher one for 25. It found one for 1 of the 2 that had none.", "In 14 random cases with no spin in the narrower cells, VASP's r²SCAN+rVV10 gave the saddles' heights over their two ends within 0.008 eV of this program's on average (1.0% of their mean size), and 0.04 eV at worst."], "outcome": "On the lowest proposed path DFT couldn't converge this step's saddle, so the barrier is only an estimate, which may be too high or too low. The top is no stationary point: DFT relaxed it with its reacting coordinates held where PET-MAD's path was highest, and with springs on any other bond within the adsorbate that was about to part. ", "top_above_the_reactants_eV": {"clean": {"r²SCAN+rVV10": 0.94, "optB88-vdW": 1.01, "RPBE": 1.52}}, "in_rev-vdW-DF2": {"apart": {"Ir(EtCp)(cod)*": "C to 1 Ir", "O*": "O to 3 Ir"}, "at_the_top": {"bonds_to_the_slab_Å": {"C18–Ir(s)": [2.22], "H36–Ir(s)": [1.95], "O38–Ir(s)": [2.04, 2.08]}, "own_bonds_Å": {"C2–C6": 1.53, "Ir1–C9": 2.3, "C6–C9": 1.5, "Ir1–C10": 2.31, "C9–C10": 1.44, "Ir1–C12": 2.29, "C10–C12": 1.43, "Ir1–C14": 2.2, "C12–C14": 1.43, "Ir1–C16": 2.18, "C9–C16": 1.44, "C14–C16": 1.45, "Ir1–C18": 2.28, "C18–H19": 1.33, "Ir1–C20": 2.1, "C18–C20": 1.47, "C20–C22": 1.52, "C22–C25": 1.54, "Ir1–C28": 2.14, "C25–C28": 1.53, "Ir1–C30": 2.13, "C28–C30": 1.44, "C30–C32": 1.51, "C18–C35": 1.53, "C32–C35": 1.53, "C35–H36": 1.14}, "bader_charge_e": -0.18, "bader_charges_e": {"Ir1": 0.6, "C2": 0.04, "C6": 0.08, "C9": -0.06, "C10": -0.1, "C12": -0.08, "C14": -0.09, "C16": -0.12, "C18": -0.33, "C20": -0.09, "C22": 0.05, "C25": 0.05, "C28": -0.08, "C30": -0.08, "C32": 0.05, "C35": 0.03, "O38": -0.83}, "work_function_eV": {"the_layer_alone": 6.11, "with_it": 4.47}, "wavenumbers_cm-1": "987i 28 35 42 48 64 85 103 111 124 144 169 196 206 214 250 276 282 298 314 332 343 366 371 383 408 443 488 515 522 560 572 591 615 638 673 694 762 795 804 813 818 821 831 845 858 869 886 891 894 899 940 955 972 979 988 997 1005 1036 1040 1041 1047 1055 1077 1131 1147 1166 1181 1195 1197 1203 1208 1252 1256 1265 1277 1299 1301 1304 1323 1330 1337 1347 1357 1365 1381 1409 1414 1420 1429 1441 1443 1457 1459 2392 2893 2903 2907 2937 2945 2949 2961 2962 2970 2987 2994 3008 3010 3024 3026 3089 3122 3131 3148", "to_the_nearest_spectators_Å": ["H33–O(l) 2.51", "H11–O(l) 2.76", "H13–O(l) 3.15"]}}, "notes": ["Some of the clean face's values are from a cell of another width."], "run_times": ["a search for a fragment's layers with the learned potential PET-MAD (179 atoms): 2,130 s on 16 vCPUs (AMD EPYC).", "anneals by molecular dynamics, and relaxations with a learned potential, and not DFT (158 atoms): 141 s on one shared H100.", "relaxations with a learned potential, and not DFT (158 atoms): 1 s on one shared H100.", "rev-vdW-DF2 relaxation of a slab in our DFT code, 4 runs (158 atoms): 162 to 243 s each on 16 vCPUs (AMD EPYC).", "a run of our DFT code that needed more memory, 3 runs (158 to 196 atoms): 204 to 445 s each on 16 vCPUs (AMD EPYC, Intel Xeon).", "rev-vdW-DF2 single point on a slab in our DFT code, with a search for lower electronic states, 2 runs (158 atoms): 683 to 793 s each on 32 vCPUs (AMD EPYC).", "a search for a fragment's poses with the learned potential PET-MAD (187 atoms): 888 s on 16 vCPUs (AMD EPYC).", "a search for a step's saddles with the learned potential PET-MAD, 2 runs (188 to 196 atoms): 3,063 to 3,338 s each on 16 vCPUs (AMD EPYC).", "a search for a fragment's poses among spectators with the learned potential PET-MAD (195 atoms): 844 s on 16 vCPUs (AMD EPYC).", "rev-vdW-DF2 search for a saddle and its ends in our DFT code, with the learned potential PET-MAD choosing the steps (196 atoms): 31,787 s on 16 vCPUs (Intel Xeon).", "r²SCAN+rVV10 single point on a slab in our DFT code, with a search for lower electronic states, 2 runs (158 to 196 atoms): 733 to 2,388 s each on 16 vCPUs (AMD EPYC, Intel Xeon).", "optB88-vdW single point on a slab in our DFT code, with a search for lower electronic states, 2 runs (158 to 196 atoms): 217 to 1,266 s each on 16 vCPUs (AMD EPYC, Intel Xeon).", "RPBE single point on a slab in our DFT code, with a search for lower electronic states, 2 runs (158 to 196 atoms): 166 to 513 s each on 16 vCPUs (AMD EPYC, Intel Xeon).", "rev-vdW-DF2 single point on a slab in our DFT code, with a search for lower electronic states (158 atoms): 92 s on 16 vCPUs (AMD EPYC).", "a run of our DFT code that needed more memory (196 atoms): 1,569 s on 32 vCPUs (Intel Xeon).", "rev-vdW-DF2 single point on a slab in our DFT code, with a search for lower electronic states (196 atoms): 1,971 s on 60 vCPUs (Intel Xeon).", "rev-vdW-DF2 force constants of an adsorbate by finite differences in our DFT code, 7 runs (196 atoms): 1,982 to 14,992 s each on 16 vCPUs (AMD EPYC, Intel Xeon)."]}